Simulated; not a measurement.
{"subject": "Diffusion of In along the Σ17 (410)[001] symmetric tilt boundary of Cu (fcc)", "series": ["Solutes and the host's own atoms diffusing along the Σ17 (410)[001] symmetric tilt boundary of Cu (fcc), in which the moving element changes", "Diffusion of In along grain boundaries of Cu (fcc), in which the boundary changes", "Diffusion of In along the Σ17 (410)[001] symmetric tilt boundary of metals, in which the host changes"], "method": "Plane-wave PAW r²SCAN, at a cutoff of 450 eV, with no spin–orbit coupling, zero-point energy, tunnelling or entropy. The periodic cell has 162 sites and one defect, 9.1 Å from its images. Its size is fixed, as are the atoms at its second boundary, 12.0 Å away. The perfect crystal's cell has 108 sites, and meshes that are about as dense. A learned potential proposed the defect's forms and the hops between them, some of several atoms at once, within about 4.5 Å of the boundary. An optimiser of ours then relaxed on r²SCAN's forces the forms that might be lowest, and the forms and saddles of the lowest routes, aiming at 0.03 eV/Å, on 4 k-points and with a Gaussian smearing of 0.25 eV. Those runs had no spin. It passed by those of the host's hops that the potential, corrected by the case's DFT results, put about 0.3 eV or more under their route's top. For some lesser hop it found only a path that stays under the route's top, and no saddle. Hops in which atoms pass from site to site in a ring round the cell were left out. Each relaxed hop was traced from end to end, in steps that move no atom by more than about 1 Å, so a short one may have no points but its ends and its top. No frequencies were calculated. Each energy is a single point on 32 k-points, with a search for lower electronic states, extrapolated from a smearing of 0.15 eV. There the program solves a few k-points and interpolates to the rest, and the search's trials take a coarser mesh. The other methods are such single points on r²SCAN's deciding structures, on 32 k-points, scaled to their own volume of Cu: PBEsol (360 eV, lengths × 0.9964) and RPBE (360 eV, lengths × 1.0269). Lengths, charges and moments are r²SCAN's. A route is a chain of hops that carries In on without end, at least partly along the named direction, and its migration barrier is its highest point over that defect's lowest form. A guest and its vacancy or extra atom travel together, within about half the cell's width, so routes on which they part are left out. Each activation energy counts from the lowest state in its own cell, so where the boundary binds the mover it can have a higher one than the crystal and still carry more. An activation energy adds the cost of forming that defect from the lowest state of In in the same cell, with the host's atoms taken from or given to the perfect crystal.", "known_errors": "In random cases without a gap, a second search, twice as hard and on another potential, changed the easiest direction's value by 0.03 eV on average (2% of the mean value), and by over 0.1 eV in 4 of 32, and the other direction's by 0.02 eV on average (1% of the mean value), and by over 0.1 eV in 3 of 32. In tests, mostly of metals' grain boundaries, a new search in a cell of about twice the area changed the easiest direction's value by 0.15 eV on average (8% of the mean value), and by over 0.1 eV in 7 of 12, and the other direction's by 0.13 eV on average (6% of the mean value), and by over 0.1 eV in 3 of 11. One ordered boundary or interface at 0 K isn't a real one, which is more disordered and has many routes.", "lab_check": "This sort missed its lab check, of activation energies in metals. Differences between guests in one metal were off by 0.41 eV, or 148% of their measured size. Differences between metals' self-diffusion were off by 0.50 eV, or 54% of their measured size. Most guests' measurements are of the triple product, which includes segregation, and were compared with the route's top over the guest in the perfect crystal. The median of three of our higher-energy boundaries stood for a polycrystal. Each was taken in its easiest direction, though a real polycrystal needs the harder ones too.", "clean_boundary": {"method": "r²SCAN", "crystal": "fcc", "sigma": 17, "disorientation_deg": 28.07, "energy_J_m2": 0.984, "excess_volume_A": 0.25, "work_of_separation_J_m2": 2.79, "roomiest_hole_radius_A": 2.03, "roomiest_hole_radius_in_the_bulk_A": 1.79, "repeat_in_coincidence_cells": 1, "found_by": "A search of 1,750 trials on interatomic potentials, ranked by the learned PET-MAD, varied the grains' slide, the boundary's number of atoms and its repeat, at the crystal's composition. r²SCAN relaxed the lowest candidates, and this is the lowest of those that ended soundly, or the simplest that ties with it."}, "doubts": ["Some of these results are doubtful; see the notes after them."], "in_the_perfect_crystal": [{"defect": "In on a site", "searched": {"PET-MAD": {"starts": 5, "forms": 1}, "r²SCAN": {"forms": 1}}, "forms": [{"form": "A", "In": {"neighbours_A": {"Cu": [2.61, 2.61, 2.61, 2.61, 2.61, 2.62, 2.62, 2.62, 2.62, 2.62, 2.62, 2.62]}, "next_atom_beyond_those_A": 3.58, "Voronoi_volume_A3": 12.6, "from_the_nearest_Cu_site_A": 0.0, "Bader_charge_e": 0.42}, "over_the_lowest_form_eV": {"r²SCAN": 0.0}}], "lowest_form_over_the_lowest_state_of_In_here_eV": {"r²SCAN": 0.0, "PBEsol": 0.0, "RPBE": 0.0}}, {"defect": "In in place of Cu, with one Cu vacancy", "searched": {"PET-MAD": {"starts": 20, "forms": 5, "paths": 9}, "r²SCAN": {"forms": 2, "paths": 2, "further_tops_looked_at": 1}}, "forms": [{"form": "A", "In": {"neighbours_A": {"Cu": [2.56, 2.56, 2.56, 2.56, 2.61, 2.61, 2.69, 2.69, 2.69, 2.69, 2.76]}, "next_atom_beyond_those_A": 3.38, "Voronoi_volume_A3": 14.1, "from_the_nearest_Cu_site_A": 0.22, "Bader_charge_e": 0.43}, "emptiest_Cu_site_before_it_was_emptied": {"neighbours_A": {"Cu": [2.53, 2.53, 2.53, 2.53, 2.53, 2.53, 2.53, 2.53, 2.53, 2.53, 2.53, 2.53]}, "next_atom_beyond_those_A": 3.58, "Voronoi_volume_A3": 11.4}, "nearest_atom_to_that_site_now_A": 2.31, "In_to_that_A": 2.31, "over_the_lowest_form_eV": {"r²SCAN": 0.0}}, {"form": "B", "In": {"neighbours_A": {"Cu": [2.61, 2.61, 2.61, 2.61, 2.61, 2.62, 2.62, 2.62, 2.62, 2.62, 2.62, 2.62]}, "next_atom_beyond_those_A": 3.56, "Voronoi_volume_A3": 12.7, "from_the_nearest_Cu_site_A": 0.02, "Bader_charge_e": 0.42}, "emptiest_Cu_site_before_it_was_emptied": {"neighbours_A": {"Cu": [2.53, 2.53, 2.53, 2.53, 2.53, 2.53, 2.53, 2.53, 2.53, 2.53, 2.53, 2.53]}, "next_atom_beyond_those_A": 3.58, "Voronoi_volume_A3": 11.4}, "nearest_atom_to_that_site_now_A": 2.43, "In_to_that_A": 4.36, "over_the_lowest_form_eV": {"r²SCAN": 0.29}}], "lowest_form_over_the_lowest_state_of_In_here_eV": {"r²SCAN": 0.86, "PBEsol": 0.96, "RPBE": 0.75}, "main_hops": [{"hop": 1, "between_forms": ["A", "A"], "atoms_that_move_A": [["In", 2.09]], "In_at_the_top": {"neighbours_A": {"Cu": [2.46, 2.46, 2.46, 2.46, 2.78, 2.79, 2.79, 2.79]}, "next_atom_beyond_those_A": 3.32, "Voronoi_volume_A3": 15.6, "Bader_charge_e": 0.5}, "top_over_its_two_ends_eV": {"r²SCAN": [0.43, 0.43]}, "top_over_the_lowest_form_eV": {"r²SCAN": 0.43}}, {"hop": 2, "between_forms": ["A", "B"], "atoms_that_move_A": [["Cu", 2.42]], "Cu_at_the_top": {"neighbours_A": {"Cu": [2.34, 2.34, 2.34, 2.35]}, "next_atom_beyond_those_A": 2.74, "Voronoi_volume_A3": 14.5, "Bader_charge_e": 0.07}, "top_over_its_two_ends_eV": {"r²SCAN": [0.83, 0.54]}, "top_over_the_lowest_form_eV": {"r²SCAN": 0.83}}], "lowest_route_in_any_direction": {"hops_in_a_repeat": 7, "repeat_A": 2.53, "highest_hop": 2, "migration_barrier_eV": {"r²SCAN": 0.83, "PBEsol": 0.84, "RPBE": 0.71}}}, {"defect": "In as an interstitial, or on a site beside an interstitial Cu atom", "not_calculated": "The learned potential put this defect's forms, and any routes that it found, over 1 eV above another's."}], "at_the_boundary": [{"defect": "In on a site", "searched": {"PET-MAD": {"starts": 28, "forms": 12}, "r²SCAN": {"forms": 1}}, "forms": [{"form": "A", "In": {"height_A": 0.0, "neighbours_A": {"Cu": [2.68, 2.68, 2.71, 2.71, 2.71, 2.71, 2.91, 2.91, 2.94, 2.95, 2.95, 2.95, 2.96, 2.97]}, "next_atom_beyond_those_A": 3.64, "Voronoi_volume_A3": 15.5, "from_the_nearest_Cu_site_A": 0.03, "Bader_charge_e": 0.51}, "over_the_lowest_form_eV": {"r²SCAN": 0.0}}], "lowest_form_over_the_lowest_state_of_In_here_eV": {"r²SCAN": 0.0, "PBEsol": 0.0, "RPBE": 0.0}}, {"defect": "In in place of Cu, with one Cu vacancy", "searched": {"PET-MAD": {"starts": 256, "forms": 214, "paths": 393}, "r²SCAN": {"forms": 20, "paths": 13, "further_tops_looked_at": 6}}, "forms": [{"form": "A", "In": {"height_A": 0.0, "neighbours_A": {"Cu": [2.68, 2.68, 2.71, 2.71, 2.71, 2.72, 2.86, 2.86, 2.91, 2.92, 2.92, 2.92, 2.94, 2.95]}, "next_atom_beyond_those_A": 3.63, "Voronoi_volume_A3": 15.4, "from_the_nearest_Cu_site_A": 0.06, "Bader_charge_e": 0.51}, "emptiest_Cu_site_before_it_was_emptied": {"height_A": 0.0, "neighbours_A": {"Cu": [2.37, 2.37, 2.38, 2.38, 2.38, 2.38, 2.43, 2.43, 2.54, 2.54]}, "next_atom_beyond_those_A": 3.29, "Voronoi_volume_A3": 10.8}, "nearest_atom_to_that_site_now_A": 2.19, "In_to_that_A": 3.71, "over_the_lowest_form_eV": {"r²SCAN": 0.0}}, {"form": "B", "In": {"height_A": 0.0, "neighbours_A": {"Cu": [2.68, 2.69, 2.7, 2.7, 2.7, 2.71, 2.9, 2.9, 2.93, 2.93, 2.94, 2.94, 2.94, 2.94]}, "next_atom_beyond_those_A": 3.57, "Voronoi_volume_A3": 15.4, "from_the_nearest_Cu_site_A": 0.04, "Bader_charge_e": 0.52}, "emptiest_Cu_site_before_it_was_emptied": {"height_A": 0.0, "neighbours_A": {"Cu": [2.37, 2.37, 2.38, 2.38, 2.38, 2.38, 2.43, 2.43, 2.54, 2.54]}, "next_atom_beyond_those_A": 3.29, "Voronoi_volume_A3": 10.8}, "nearest_atom_to_that_site_now_A": 2.22, "In_to_that_A": 4.09, "over_the_lowest_form_eV": {"r²SCAN": 0.04}}, {"form": "C", "In": {"height_A": 1.77, "neighbours_A": {"Cu": [2.66, 2.75, 2.76, 2.84, 2.87, 2.88, 2.88, 2.88, 2.93, 3.03, 3.1, 3.25]}, "next_atom_beyond_those_A": 3.39, "Voronoi_volume_A3": 17.9, "from_the_nearest_Cu_site_A": 1.29, "Bader_charge_e": 0.49}, "emptiest_Cu_site_before_it_was_emptied": {"height_A": 2.74, "neighbours_A": {"Cu": [2.43, 2.43, 2.48, 2.5, 2.5, 2.52, 2.53, 2.53, 2.55, 2.59, 2.59, 2.97]}, "next_atom_beyond_those_A": 3.44, "Voronoi_volume_A3": 11.6}, "nearest_atom_to_that_site_now_A": 1.56, "In_to_that_A": 1.56, "host_atoms_well_off_their_sites": 1, "over_the_lowest_form_eV": {"r²SCAN": 0.73}}, {"form": "D", "In": {"height_A": 2.31, "neighbours_A": {"Cu": [2.48, 2.52, 2.57, 2.65, 2.66, 2.68, 2.69, 2.85, 2.86, 2.9, 2.92]}, "next_atom_beyond_those_A": 3.2, "Voronoi_volume_A3": 14.9, "from_the_nearest_Cu_site_A": 0.47, "Bader_charge_e": 0.42}, "emptiest_Cu_site_before_it_was_emptied": {"height_A": 1.15, "neighbours_A": {"Cu": [2.31, 2.37, 2.43, 2.43, 2.43, 2.48, 2.55, 2.55, 2.65, 2.65]}, "next_atom_beyond_those_A": 3.39, "Voronoi_volume_A3": 11.9}, "nearest_atom_to_that_site_now_A": 2.01, "In_to_that_A": 2.03, "over_the_lowest_form_eV": {"r²SCAN": 0.81}}, {"form": "E", "In": {"height_A": 2.46, "neighbours_A": {"Cu": [2.58, 2.59, 2.6, 2.61, 2.61, 2.62, 2.7, 2.71, 2.72, 2.72, 2.81, 2.92, 3.17]}, "next_atom_beyond_those_A": 3.64, "Voronoi_volume_A3": 13.6, "from_the_nearest_Cu_site_A": 0.29, "Bader_charge_e": 0.42}, "emptiest_Cu_site_before_it_was_emptied": {"height_A": 0.0, "neighbours_A": {"Cu": [2.37, 2.37, 2.38, 2.38, 2.38, 2.38, 2.43, 2.43, 2.54, 2.54]}, "next_atom_beyond_those_A": 3.29, "Voronoi_volume_A3": 10.8}, "nearest_atom_to_that_site_now_A": 2.04, "In_to_that_A": 4.03, "over_the_lowest_form_eV": {"r²SCAN": 0.91}}, {"form": "F", "In": {"height_A": 2.22, "neighbours_A": {"Cu": [2.52, 2.52, 2.55, 2.6, 2.64, 2.65, 2.68, 2.69, 2.7]}, "next_atom_beyond_those_A": 3.1, "Voronoi_volume_A3": 14.6, "from_the_nearest_Cu_site_A": 0.16, "Bader_charge_e": 0.4}, "emptiest_Cu_site_before_it_was_emptied": {"height_A": 3.61, "neighbours_A": {"Cu": [2.48, 2.5, 2.5, 2.51, 2.53, 2.53, 2.54, 2.54, 2.54, 2.55, 2.56, 2.56]}, "next_atom_beyond_those_A": 3.52, "Voronoi_volume_A3": 11.4}, "nearest_atom_to_that_site_now_A": 2.31, "In_to_that_A": 2.39, "over_the_lowest_form_eV": {"r²SCAN": 1.33}}, {"form": "G", "In": {"height_A": 3.45, "neighbours_A": {"Cu": [2.56, 2.56, 2.59, 2.59, 2.59, 2.61, 2.68, 2.68, 2.73, 2.74, 2.79]}, "next_atom_beyond_those_A": 3.27, "Voronoi_volume_A3": 14.1, "from_the_nearest_Cu_site_A": 0.26, "Bader_charge_e": 0.42}, "emptiest_Cu_site_before_it_was_emptied": {"height_A": 2.2, "neighbours_A": {"Cu": [2.37, 2.43, 2.43, 2.53, 2.53, 2.54, 2.55, 2.59, 2.59, 2.6, 2.89, 2.89]}, "next_atom_beyond_those_A": 3.52, "Voronoi_volume_A3": 11.9}, "nearest_atom_to_that_site_now_A": 2.0, "In_to_that_A": 2.28, "over_the_lowest_form_eV": {"r²SCAN": 1.38}}], "main_hops": [{"hop": 1, "between_forms": ["C", "D"], "atoms_that_move_A": [["Cu", 3.14], ["In", 1.17]], "In_at_the_top": {"height_A": 2.41, "neighbours_A": {"Cu": [2.52, 2.59, 2.59, 2.61, 2.65, 2.67, 2.67, 2.83, 2.86, 2.91, 2.99, 3.0]}, "next_atom_beyond_those_A": 3.52, "Voronoi_volume_A3": 14.7, "Bader_charge_e": 0.41}, "top_over_its_two_ends_eV": {"r²SCAN": [0.45, 0.37]}, "top_over_the_lowest_form_eV": {"r²SCAN": 1.18}}, {"hop": 2, "between_forms": ["D", "E"], "atoms_that_move_A": [["Cu", 2.2]], "Cu_at_the_top": {"height_A": 0.64, "neighbours_A": {"Cu": [2.27, 2.29, 2.32, 2.52, 2.53, 2.59, 2.62]}, "next_atom_beyond_those_A": 2.91, "Voronoi_volume_A3": 13.5, "Bader_charge_e": -0.01}, "top_over_its_two_ends_eV": {"r²SCAN": [0.39, 0.28]}, "top_over_the_lowest_form_eV": {"r²SCAN": 1.19}}, {"hop": 3, "between_forms": ["one that isn't listed", "one that isn't listed"], "atoms_that_move_A": [["In", 2.17], ["Cu", 2.15]], "In_at_the_top": {"height_A": 2.72, "neighbours_A": {"Cu": [2.45, 2.49, 2.57, 2.58, 2.62, 2.69, 2.82, 2.93, 2.97, 2.99, 3.05]}, "next_atom_beyond_those_A": 3.12, "Voronoi_volume_A3": 14.7, "Bader_charge_e": 0.41}, "top_over_the_lowest_form_eV": {"r²SCAN": 1.69}}, {"hop": 4, "between_forms": ["one that isn't listed", "F"], "atoms_that_move_A": [["Cu", 2.26]], "Cu_at_the_top": {"height_A": 2.57, "neighbours_A": {"Cu": [2.34, 2.34, 2.45, 2.46, 2.65, 2.69, 2.71, 2.75], "In": [2.63]}, "next_atom_beyond_those_A": 3.0, "Voronoi_volume_A3": 13.6, "Bader_charge_e": 0.03}, "top_over_the_lowest_form_eV": {"r²SCAN": 1.73}}, {"hop": 5, "between_forms": ["F", "G"], "atoms_that_move_A": [["In", 2.13]], "In_at_the_top": {"height_A": 2.93, "neighbours_A": {"Cu": [2.48, 2.48, 2.48, 2.48, 2.67, 2.73, 2.8, 2.88]}, "next_atom_beyond_those_A": 3.24, "Voronoi_volume_A3": 15.4, "Bader_charge_e": 0.46}, "top_over_its_two_ends_eV": {"r²SCAN": [0.41, 0.36]}, "top_over_the_lowest_form_eV": {"r²SCAN": 1.74}}], "lowest_route_along_[001]": {"hops_in_a_repeat": 12, "repeat_A": {"[001]": 3.58, "[1-40]": 0.0}, "highest_hop": 2, "migration_barrier_eV": {"r²SCAN": 1.19, "PBEsol": 1.23, "RPBE": 1.03}}, "lowest_route_along_[1-40]": {"hops_in_a_repeat": 21, "repeat_A": {"[001]": 1.79, "[1-40]": 7.37}, "highest_hop": 5, "migration_barrier_eV": {"r²SCAN": 1.74, "PBEsol": 1.79, "RPBE": 1.49}}}, {"defect": "In as an interstitial, or on a site beside an interstitial Cu atom", "searched": {"PET-MAD": {"starts": 166, "forms": 100, "paths": 1277}, "r²SCAN": {"forms": 28, "paths": 20, "further_tops_looked_at": 17}}, "forms": [{"form": "A", "In": {"height_A": 0.0, "neighbours_A": {"Cu": [2.63, 2.67, 2.68, 2.68, 2.69, 2.73, 2.88, 2.9, 2.9, 2.94, 2.99, 3.02, 3.02, 3.03]}, "next_atom_beyond_those_A": 3.44, "Voronoi_volume_A3": 15.4, "from_the_nearest_Cu_site_A": 0.11, "Bader_charge_e": 0.51}, "Cu_atom_farthest_off_a_site": {"height_A": 0.12, "neighbours_A": {"Cu": [2.3, 2.32, 2.33, 2.34, 2.35, 2.36, 2.37, 2.49, 2.58, 2.62, 2.91]}, "next_atom_beyond_those_A": 3.58, "Voronoi_volume_A3": 10.4, "from_the_nearest_Cu_site_A": 1.83}, "In_to_that_A": 4.18, "host_atoms_well_off_their_sites": 1, "over_the_lowest_form_eV": {"r²SCAN": 0.0}}, {"form": "B", "In": {"height_A": 0.01, "neighbours_A": {"Cu": [2.67, 2.67, 2.68, 2.68, 2.72, 2.72, 2.86, 2.93, 2.94, 2.94, 2.99, 3.0, 3.03, 3.06]}, "next_atom_beyond_those_A": 3.53, "Voronoi_volume_A3": 15.6, "from_the_nearest_Cu_site_A": 0.02, "Bader_charge_e": 0.49}, "Cu_atom_farthest_off_a_site": {"height_A": 0.59, "neighbours_A": {"Cu": [2.33, 2.33, 2.36, 2.37, 2.42, 2.44, 2.52, 2.62, 2.75, 2.76]}, "next_atom_beyond_those_A": 3.14, "Voronoi_volume_A3": 11.8, "from_the_nearest_Cu_site_A": 1.4}, "In_to_that_A": 4.42, "host_atoms_well_off_their_sites": 2, "over_the_lowest_form_eV": {"r²SCAN": 0.07}}, {"form": "C", "In": {"height_A": 0.0, "neighbours_A": {"Cu": [2.4, 2.53, 2.53, 2.7, 2.7, 2.9, 2.91, 2.92, 2.92, 3.01, 3.01, 3.02, 3.02]}, "next_atom_beyond_those_A": 3.09, "Voronoi_volume_A3": 14.7, "from_the_nearest_Cu_site_A": 0.4, "Bader_charge_e": 0.5}, "Cu_atom_farthest_off_a_site": {"height_A": 0.0, "neighbours_A": {"Cu": [2.29, 2.29, 2.38, 2.38, 2.38, 2.38, 2.4, 2.4, 2.81, 2.81], "In": [2.4]}, "next_atom_beyond_those_A": 3.45, "Voronoi_volume_A3": 10.4, "from_the_nearest_Cu_site_A": 2.0}, "In_to_that_A": 2.4, "host_atoms_well_off_their_sites": 1, "over_the_lowest_form_eV": {"r²SCAN": 0.44}}, {"form": "D", "In": {"height_A": 0.01, "neighbours_A": {"Cu": [2.63, 2.63, 2.66, 2.67, 2.71, 2.73, 2.75, 2.76, 2.78, 2.78, 2.88, 2.88, 3.17, 3.22]}, "next_atom_beyond_those_A": 3.62, "Voronoi_volume_A3": 14.5, "from_the_nearest_Cu_site_A": 0.3, "Bader_charge_e": 0.42}, "Cu_atom_farthest_off_a_site": {"height_A": 0.02, "neighbours_A": {"Cu": [2.26, 2.33, 2.34, 2.36, 2.37, 2.37, 2.39, 2.4, 2.57, 2.72, 2.77]}, "next_atom_beyond_those_A": 3.6, "Voronoi_volume_A3": 10.4, "from_the_nearest_Cu_site_A": 1.83}, "In_to_that_A": 3.83, "host_atoms_well_off_their_sites": 1, "over_the_lowest_form_eV": {"r²SCAN": 0.5}}, {"form": "E", "In": {"height_A": 1.61, "neighbours_A": {"Cu": [2.53, 2.54, 2.54, 2.55, 2.57, 2.57, 2.6, 2.6, 2.61, 2.73, 2.73, 2.74]}, "next_atom_beyond_those_A": 3.32, "Voronoi_volume_A3": 12.5, "from_the_nearest_Cu_site_A": 0.08, "Bader_charge_e": 0.45}, "Cu_atom_farthest_off_a_site": {"height_A": 0.33, "neighbours_A": {"Cu": [2.28, 2.33, 2.34, 2.35, 2.42, 2.44, 2.46, 2.66, 2.73], "In": [2.55]}, "next_atom_beyond_those_A": 3.19, "Voronoi_volume_A3": 11.2, "from_the_nearest_Cu_site_A": 1.73}, "In_to_that_A": 2.55, "host_atoms_well_off_their_sites": 1, "over_the_lowest_form_eV": {"r²SCAN": 1.39}}], "main_hops": [{"hop": 1, "between_forms": ["C", "D"], "atoms_that_move_A": [["Cu", 2.7], ["In", 2.1], ["Cu", 1.98], ["Cu", 1.89]], "In_at_the_top": {"height_A": 0.0, "neighbours_A": {"Cu": [2.58, 2.6, 2.62, 2.63, 2.66, 2.69, 2.82, 2.83, 2.85, 2.92]}, "next_atom_beyond_those_A": 3.36, "Voronoi_volume_A3": 16.0, "Bader_charge_e": 0.49}, "top_over_its_two_ends_eV": {"r²SCAN": [0.63, 0.57]}, "top_over_the_lowest_form_eV": {"r²SCAN": 1.07}}, {"hop": 2, "between_forms": ["E", "D"], "atoms_that_move_A": [["In", 2.95], ["Cu", 2.79], ["Cu", 2.58], ["Cu", 1.89]], "In_at_the_top": {"height_A": 0.78, "neighbours_A": {"Cu": [2.42, 2.48, 2.5, 2.52, 2.62, 2.66, 2.7, 2.72, 2.78, 2.82]}, "next_atom_beyond_those_A": 3.25, "Voronoi_volume_A3": 13.9, "Bader_charge_e": 0.44}, "top_over_its_two_ends_eV": {"r²SCAN": [0.73, 1.62]}, "top_over_the_lowest_form_eV": {"r²SCAN": 2.12}}], "lowest_route_along_[001]": {"hops_in_a_repeat": 3, "repeat_A": {"[001]": 3.58, "[1-40]": 0.0}, "highest_hop": 1, "migration_barrier_eV": {"r²SCAN": 1.07, "PBEsol": 1.12, "RPBE": 0.92}}, "lowest_route_along_[1-40]": {"hops_in_a_repeat": 10, "repeat_A": {"[001]": 1.79, "[1-40]": 7.37}, "highest_hop": 2, "migration_barrier_eV": {"r²SCAN": 2.12, "PBEsol": 2.16, "RPBE": 1.81}}}], "result": {"in the perfect crystal": {"carried_in_r²SCAN_by": "In in place of Cu, with one Cu vacancy", "activation_energy_eV": {"r²SCAN": 1.69, "PBEsol": 1.79, "RPBE": 1.46}}, "along [001]": {"carried_in_r²SCAN_by": "In as an interstitial, or on a site beside an interstitial Cu atom", "activation_energy_eV": {"r²SCAN": 1.42, "PBEsol": 1.47, "RPBE": 1.23}}, "along [1-40]": {"carried_in_r²SCAN_by": "In in place of Cu, with one Cu vacancy", "activation_energy_eV": {"r²SCAN": 2.18, "PBEsol": 2.26, "RPBE": 1.85}}, "segregation_energy_eV_negative_if_bound": {"r²SCAN": -1.13, "PBEsol": -1.16, "RPBE": -0.96}, "easiest_top_over_the_lowest_state_in_the_perfect_crystal_eV": {"r²SCAN": 0.29, "PBEsol": 0.31, "RPBE": 0.26}, "easiest_direction_less_the_perfect_crystal_eV": {"r²SCAN": -0.28, "PBEsol": -0.33, "RPBE": -0.24}, "agreement": "The methods agree on the sign. In r²SCAN, PBEsol and RPBE the activation energy is lower along the boundary. They span 0.09 eV, or 27% of the largest.", "with_the_segregation_energy_counted": {"about": "That difference plus the segregation energy is the change in the activation energy of the flux of In, while it's dilute and in equilibrium with the perfect crystal. A strongly bound one soon fills its sites, and then gains less.", "easiest_direction_less_the_perfect_crystal_eV": {"r²SCAN": -1.41, "PBEsol": -1.48, "RPBE": -1.2}, "agreement": "The methods agree on the sign. In r²SCAN, PBEsol and RPBE that flux has a lower activation energy along the boundary. They span 0.28 eV, or 19% of the largest."}, "log10_rates": {"about": "The common logarithm of (kT/h) exp(−E/kT), per second, with that activation energy as E. The prefactor is assumed, and entropies and correlation are left out, so it may be off by a few powers of ten.", "at_100_C": {"easiest direction": {"r²SCAN": -6.3, "PBEsol": -7.0, "RPBE": -3.7, "spread": 3.3}, "perfect crystal": {"r²SCAN": -9.9, "PBEsol": -11.3, "RPBE": -6.8, "spread": 4.5}}, "at_400_C": {"easiest direction": {"r²SCAN": 2.5, "PBEsol": 2.1, "RPBE": 3.9, "spread": 1.8}, "perfect crystal": {"r²SCAN": 0.5, "PBEsol": -0.3, "RPBE": 2.2, "spread": 2.5}}}}, "structures": {"of": "In as an interstitial, or on a site beside an interstitial Cu atom, at the boundary, relaxed in r²SCAN", "cell_A": [[5.3635, -7.3714, 0.0], [5.3635, 7.3714, 0.0], [0.0, 0.0, 23.923]], "boundary_at_z_A": 11.96, "symbols": "Cu Cu Cu Cu Cu Cu Cu Cu Cu Cu Cu Cu Cu Cu Cu Cu Cu Cu Cu Cu Cu Cu Cu Cu Cu Cu Cu Cu Cu Cu Cu Cu Cu Cu Cu Cu Cu Cu Cu Cu Cu Cu Cu Cu Cu Cu Cu Cu Cu Cu Cu Cu Cu Cu Cu Cu Cu Cu Cu Cu Cu Cu Cu Cu Cu Cu Cu Cu Cu Cu Cu Cu Cu Cu Cu Cu Cu Cu Cu Cu Cu Cu Cu Cu Cu Cu Cu Cu Cu Cu Cu Cu Cu Cu Cu Cu Cu Cu Cu Cu Cu Cu Cu Cu Cu Cu Cu Cu Cu Cu Cu Cu Cu Cu Cu Cu Cu Cu Cu Cu Cu Cu Cu Cu Cu Cu Cu Cu Cu Cu Cu Cu Cu Cu Cu Cu Cu Cu Cu Cu Cu Cu Cu Cu Cu Cu Cu Cu Cu Cu Cu Cu Cu Cu Cu Cu Cu Cu Cu Cu Cu Cu In", "lowest_form_A": [[1.79, 3.15, 0.0], [0.0, 5.0, 0.0], [1.79, 6.81, 0.0], [0.0, 1.58, 1.15], [0.0, 7.17, 1.53], [1.79, 5.32, 1.85], [1.79, 5.32, 22.07], [0.0, 7.17, 22.39], [0.0, 1.58, 22.77], [5.36, 3.15, 0.0], [3.58, 5.0, 0.0], [5.36, 6.81, 0.0], [3.58, 1.58, 1.15], [3.58, 7.17, 1.53], [5.36, 5.32, 1.85], [5.36, 5.32, 22.07], [3.58, 7.17, 22.39], [3.58, 1.58, 22.77], [8.94, 3.15, 0.0], [7.15, 5.0, 0.0], [8.94, 6.81, 0.0], [7.15, 1.58, 1.15], [7.15, 7.17, 1.53], [8.94, 5.32, 1.85], [8.94, 5.32, 22.07], [7.15, 7.17, 22.39], [7.15, 1.58, 22.77], [0.0, 3.71, 2.18], [1.79, 2.01, 2.72], [0.01, 0.2, 3.19], [-0.0, 5.82, 3.6], [1.79, 4.13, 4.0], [-0.0, 2.41, 4.41], [1.79, 0.65, 4.88], [1.79, 6.28, 5.31], [-0.02, 4.55, 5.74], [1.8, 2.83, 6.12], [-0.0, 1.11, 6.57], [0.02, 6.72, 7.02], [1.79, 4.95, 7.42], [0.0, 3.25, 7.89], [1.8, 1.59, 8.24], [1.81, 7.19, 8.69], [0.12, 5.36, 9.16], [1.87, 3.64, 9.72], [0.01, 2.03, 10.06], [1.81, 0.34, 10.24], [1.98, 5.82, 10.79], [-1.63, 5.8, 10.7], [1.86, 2.24, 11.97], [0.04, 0.5, 11.94], [1.9, 5.81, 13.16], [1.79, 0.23, 13.63], [0.02, 1.97, 13.87], [1.84, 3.61, 14.21], [0.05, 5.32, 14.76], [1.8, 7.13, 15.24], [1.8, 1.52, 15.66], [0.01, 3.21, 16.03], [1.78, 4.92, 16.48], [0.0, 6.68, 16.91], [0.0, 1.07, 17.36], [1.79, 2.8, 17.79], [-0.01, 4.52, 18.18], [1.79, 6.25, 18.61], [1.79, 0.62, 19.05], [0.0, 2.39, 19.52], [1.79, 4.11, 19.92], [-0.0, 5.81, 20.32], [0.0, 0.18, 20.73], [1.79, 2.0, 21.2], [0.0, 3.71, 21.74], [3.58, 3.71, 2.18], [5.36, 2.01, 2.72], [3.58, 0.19, 3.2], [3.58, 5.82, 3.6], [5.37, 4.12, 4.0], [3.58, 2.41, 4.41], [5.37, 0.66, 4.86], [5.38, 6.28, 5.33], [3.6, 4.55, 5.74], [5.38, 2.83, 6.15], [3.6, 1.1, 6.56], [3.58, 6.75, 6.98], [5.39, 4.97, 7.48], [3.6, 3.23, 7.88], [5.39, 1.55, 8.31], [5.34, 7.18, 8.72], [3.54, 5.38, 9.03], [5.33, 3.66, 9.74], [3.62, 2.0, 10.08], [5.42, 0.2, 10.4], [5.0, 5.75, 10.8], [3.54, 4.09, 12.1], [5.28, 2.25, 11.97], [3.56, 0.47, 11.95], [5.18, 5.73, 13.18], [5.38, 0.15, 13.52], [3.59, 1.95, 13.86], [5.33, 3.59, 14.21], [3.55, 5.34, 14.84], [5.35, 7.13, 15.23], [5.36, 1.49, 15.63], [3.59, 3.2, 16.04], [5.38, 4.93, 16.44], [3.58, 6.7, 16.93], [3.58, 1.06, 17.36], [5.37, 2.79, 17.78], [3.59, 4.52, 18.18], [5.37, 6.25, 18.6], [5.36, 0.63, 19.06], [3.58, 2.39, 19.51], [5.37, 4.11, 19.92], [3.58, 5.81, 20.32], [3.58, 0.18, 20.73], [5.36, 2.0, 21.2], [3.58, 3.71, 21.74], [7.15, 3.71, 2.17], [8.94, 2.02, 2.71], [7.15, 0.19, 3.19], [7.16, 5.82, 3.6], [8.94, 4.12, 4.0], [7.15, 2.41, 4.4], [8.94, 0.67, 4.85], [8.94, 6.27, 5.34], [7.16, 4.55, 5.76], [8.93, 2.84, 6.16], [7.15, 1.12, 6.56], [7.16, 6.72, 7.06], [8.94, 4.98, 7.54], [7.15, 3.28, 7.93], [8.93, 1.57, 8.29], [8.99, 7.19, 8.69], [7.1, 5.39, 9.3], [8.94, 3.64, 9.72], [7.13, 2.07, 10.12], [8.92, 0.29, 10.37], [7.08, 6.04, 11.84], [7.12, 3.78, 12.27], [8.99, 2.25, 11.98], [7.16, 0.57, 11.97], [9.02, 5.74, 13.17], [8.95, 0.21, 13.54], [7.14, 1.93, 13.91], [8.93, 3.58, 14.22], [7.12, 5.31, 14.66], [8.96, 7.12, 15.22], [8.95, 1.51, 15.64], [7.14, 3.22, 16.02], [8.93, 4.93, 16.41], [7.16, 6.68, 16.87], [7.15, 1.07, 17.36], [8.94, 2.8, 17.77], [7.16, 4.52, 18.17], [8.94, 6.24, 18.59], [8.94, 0.64, 19.06], [7.15, 2.39, 19.52], [8.94, 4.1, 19.92], [7.15, 5.81, 20.32], [7.15, 0.18, 20.73], [8.94, 2.0, 21.21], [7.15, 3.71, 21.74], [5.47, -3.17, 11.96]], "top_of_the_easiest_route_A": [[1.79, 3.15, 0.0], [0.0, 5.0, 0.0], [1.79, 6.81, 0.0], [0.0, 1.58, 1.15], [0.0, 7.17, 1.53], [1.79, 5.32, 1.85], [1.79, 5.32, 22.07], [0.0, 7.17, 22.39], [0.0, 1.58, 22.77], [5.36, 3.15, 0.0], [3.58, 5.0, 0.0], [5.36, 6.81, 0.0], [3.58, 1.58, 1.15], [3.58, 7.17, 1.53], [5.36, 5.32, 1.85], [5.36, 5.32, 22.07], [3.58, 7.17, 22.39], [3.58, 1.58, 22.77], [8.94, 3.15, 0.0], [7.15, 5.0, 0.0], [8.94, 6.81, 0.0], [7.15, 1.58, 1.15], [7.15, 7.17, 1.53], [8.94, 5.32, 1.85], [8.94, 5.32, 22.07], [7.15, 7.17, 22.39], [7.15, 1.58, 22.77], [0.0, 3.71, 2.17], [1.79, 2.01, 2.71], [0.0, 0.19, 3.18], [-0.0, 5.82, 3.59], [1.79, 4.12, 3.99], [-0.0, 2.4, 4.39], [1.78, 0.65, 4.86], [1.8, 6.28, 5.29], [-0.0, 4.54, 5.73], [1.78, 2.82, 6.11], [-0.01, 1.08, 6.55], [0.01, 6.75, 6.93], [1.81, 4.96, 7.42], [-0.01, 3.21, 7.87], [1.76, 1.56, 8.23], [1.76, 7.2, 8.7], [0.01, 5.38, 8.92], [1.7, 3.67, 9.73], [0.01, 1.98, 10.1], [1.82, 0.26, 10.27], [1.34, 5.84, 10.77], [0.01, 4.0, 12.0], [1.78, 2.28, 11.97], [0.06, 0.38, 11.96], [1.41, 5.79, 13.17], [1.82, 0.19, 13.62], [0.02, 1.92, 13.84], [1.71, 3.62, 14.21], [-0.01, 5.32, 14.97], [1.78, 7.11, 15.25], [1.76, 1.5, 15.68], [-0.01, 3.17, 16.06], [1.81, 4.91, 16.49], [0.01, 6.7, 16.98], [0.0, 1.03, 17.38], [1.78, 2.79, 17.81], [0.0, 4.51, 18.2], [1.81, 6.24, 18.62], [1.78, 0.62, 19.07], [0.0, 2.38, 19.53], [1.79, 4.1, 19.93], [0.0, 5.81, 20.33], [0.0, 0.17, 20.74], [1.79, 2.0, 21.21], [0.0, 3.71, 21.75], [3.57, 3.71, 2.17], [5.36, 2.02, 2.7], [3.57, 0.2, 3.18], [3.58, 5.82, 3.58], [5.37, 4.12, 3.99], [3.58, 2.41, 4.39], [5.37, 0.67, 4.84], [5.37, 6.27, 5.32], [3.59, 4.55, 5.72], [5.37, 2.84, 6.13], [3.57, 1.11, 6.54], [3.57, 6.71, 7.03], [5.37, 4.99, 7.51], [3.55, 3.28, 7.85], [5.38, 1.56, 8.22], [5.35, 7.17, 8.7], [3.45, 5.36, 9.24], [5.39, 3.61, 9.54], [3.49, 2.0, 9.91], [5.38, 0.47, 10.36], [5.37, 5.71, 10.65], [3.38, 5.71, 11.92], [7.08, 3.62, 12.24], [3.57, 0.57, 11.96], [5.39, 5.64, 13.2], [5.35, 0.35, 13.57], [3.51, 1.94, 14.01], [5.42, 3.55, 14.37], [3.49, 5.3, 14.68], [5.37, 7.09, 15.21], [5.38, 1.49, 15.71], [3.56, 3.22, 16.07], [5.38, 4.93, 16.42], [3.59, 6.66, 16.89], [3.57, 1.07, 17.39], [5.38, 2.8, 17.8], [3.59, 4.51, 18.2], [5.37, 6.23, 18.61], [5.37, 0.64, 19.08], [3.58, 2.38, 19.53], [5.37, 4.1, 19.94], [3.58, 5.8, 20.34], [3.58, 0.18, 20.74], [5.36, 2.0, 21.22], [3.58, 3.71, 21.75], [7.15, 3.71, 2.17], [8.94, 2.01, 2.71], [7.15, 0.19, 3.18], [7.15, 5.82, 3.59], [8.94, 4.12, 4.0], [7.16, 2.41, 4.39], [8.94, 0.64, 4.85], [8.93, 6.28, 5.3], [7.14, 4.54, 5.73], [8.94, 2.81, 6.12], [7.17, 1.1, 6.54], [7.16, 6.71, 7.04], [8.92, 4.95, 7.42], [7.2, 3.26, 7.89], [8.95, 1.55, 8.3], [8.99, 7.17, 8.66], [7.29, 5.35, 9.25], [9.04, 3.67, 9.78], [7.23, 2.09, 10.09], [8.92, 0.22, 10.36], [9.41, 5.84, 10.77], [7.36, 5.92, 11.89], [9.03, 2.2, 11.98], [7.15, 0.56, 11.98], [9.31, 5.78, 13.16], [8.94, 0.15, 13.56], [7.23, 1.91, 13.97], [9.01, 3.59, 14.17], [7.28, 5.29, 14.66], [8.97, 7.12, 15.26], [8.98, 1.48, 15.65], [7.2, 3.21, 16.07], [8.92, 4.91, 16.5], [7.15, 6.66, 16.89], [7.18, 1.06, 17.38], [8.95, 2.78, 17.81], [7.15, 4.51, 18.2], [8.93, 6.25, 18.62], [8.95, 0.61, 19.07], [7.16, 2.38, 19.53], [8.94, 4.1, 19.93], [7.15, 5.8, 20.34], [7.16, 0.18, 20.74], [8.94, 2.0, 21.21], [7.15, 3.71, 21.75], [4.43, 3.27, 11.96]]}, "notes_on_the_results": {"doubts": ["For In as an interstitial, or on a site beside an interstitial Cu atom, at the boundary: in this narrow cell it can travel through its periodic image, by a closed row of displaced atoms or by leaving a part of itself behind, which is no lone defect's route. Such forms, and the hops whose proposed paths do so, were set aside. ", "For In as an interstitial, or on a site beside an interstitial Cu atom, at the boundary: its highest hop along [001] moves 4 atoms at once, by 8.7 Å in all, in a cell only 9.1 Å wide, so its barrier may depend on that width.", "For In as an interstitial, or on a site beside an interstitial Cu atom, at the boundary: its highest hop along [1-40] moves 4 atoms at once, by 10.2 Å in all, in a cell only 9.1 Å wide, so its barrier may depend on that width."]}, "run_times": ["search for forms and paths on the learned potential PET-MAD, 26 runs (107 to 163 atoms): 2 to 5,518 s each on 8 vCPUs (AMD EPYC, Intel Xeon).", "search for forms and paths on the learned potential PET-MAD, 3 runs (161 to 163 atoms): 3,961 to 11,644 s each on 16 vCPUs (AMD EPYC, Intel Xeon).", "force constants on the learned potential PET-MAD, from which DFT's optimiser starts, 25 runs (161 to 163 atoms): 47 to 376 s each on 8 vCPUs (AMD EPYC, Intel Xeon).", "r²SCAN relaxations of forms, paths and saddles in the DFT code, 33 runs (161 to 163 atoms): 11 to 215 s each on one H100.", "r²SCAN single point, with a search for lower electronic states, in the DFT code, 21 runs (107 to 163 atoms): 34 to 63 s each on one H100.", "PBEsol stresses of the perfect crystal, for its lattice, in the DFT code (1 atoms): 4 s on 16 vCPUs (AMD EPYC).", "PBEsol single point, with a search for lower electronic states, in the DFT code, 10 runs (161 to 163 atoms): 26 to 31 s each on one H100.", "RPBE stresses of the perfect crystal, for its lattice, in the DFT code (1 atoms): 5 s on 16 vCPUs (AMD EPYC).", "RPBE single point, with a search for lower electronic states, in the DFT code, 10 runs (161 to 163 atoms): 27 to 38 s each on one H100.", "r²SCAN single point, with a search for lower electronic states, in the DFT code, 5 runs (107 to 162 atoms): 30 to 60 s each on one H200.", "PBEsol single point, with a search for lower electronic states, in the DFT code (162 atoms): 26 s on one H200.", "RPBE single point, with a search for lower electronic states, in the DFT code (162 atoms): 27 s on one H200.", "r²SCAN relaxations of forms, paths and saddles in the DFT code, 5 runs (107 to 108 atoms): 109 to 259 s each on 8 vCPUs (AMD EPYC).", "PBEsol single point, with a search for lower electronic states, in the DFT code, 4 runs (107 to 108 atoms): 311 to 441 s each on 8 vCPUs (AMD EPYC).", "RPBE single point, with a search for lower electronic states, in the DFT code, 4 runs (107 to 108 atoms): 323 to 346 s each on 8 vCPUs (AMD EPYC).", "r²SCAN single point, with a search for lower electronic states, in the DFT code (108 atoms): 371 s on 16 vCPUs (AMD EPYC)."]}